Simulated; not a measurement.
{"material": "amorphous B₃₇Al₃₆Si₂₇ oxynitride with 32% N", "family": "silicate glasses and oxynitrides", "design": {"base": "B", "second": "Al", "second_percent": 36, "third": "Si", "third_percent": 27, "fourth": null, "fourth_percent": 0, "nitrogen": 32}, "nominal_atomic_percent": {"Al": 14.94, "B": 15.36, "N": 18.72, "O": 39.78, "Si": 11.21}, "method": "One cell of this glass, which learned potentials quenched from the melt and DFT then relaxed. One cell's values scatter about the glass's. Springs kept the hot anions from pairing. So fast a quench leaves more disorder than a real glass has, and the composition may really crystallise or unmix. VASP then calculated the cells in r²SCAN+rVV10 at one k-point, without spin. A cell counts as relaxed if no force is over 0.15 eV/Å. A learned potential proposes how the ions follow a strain or a field, and directions in which it slides are pinned. That can leave one cell's modulus a fifth too high. The moduli are Voigt's averages, an upper bound. Neighbours are counted within 1.32 times the cation's usual distance to its three nearest anions, and their means are over the cations. The mean bond length averages each kind of bond's median. The formation energy is from the elements' crystals and molecules, whose runs had their own cutoff and k-meshes, with no correction. The electrons' responses are plain r²SCAN's. The spectrum is of independent electrons on a finer mesh, with the empty bands raised by HSE06's shift. Tauc's line is fitted where α is 30,000 to 200,000 per cm, and no gap is given where it ends well below the cells' lowest transitions. The index is at 633 nm, from ε∞ in a finite field, with that spectrum's dispersion.", "check_against_measurements": {"summary": "Against measurements on dense films and bulk glasses of oxides and oxynitrides, this method's mean error, and its root-mean-square error in a change, were: density 1% low and 5% (45 cases); Young's modulus 18% low and 21% (29 cases); index 1% high and 3% (34 cases); dielectric constant κ 3% low and 37% (76 cases); Tauc gap 13% low and 23% (31 cases, and 1 with no value). Over amorphous materials of all sorts, they were 1% high and 2% for 50 bond lengths, and 1% high and 13% for 53 coordination numbers. No formation energy or thermal conductivity was compared.", "properties": {"density": {"bar": "met", "least_change_taken_as_resolved": "12%"}, "Young's modulus": {"bar": "missed, with an error in a change of 21% (23% among films), against a bar of 11% and 64% for predicting no change", "least_change_taken_as_resolved": "26%"}, "refractive index": {"bar": "missed, with an error in a change of 4.1% among films, against a bar of 3.5% and 19% for predicting no change", "least_change_taken_as_resolved": "7%"}, "dielectric constant κ": {"bar": "missed, with an error in a change of 37% (45% among films), against a bar of 15% and 90% for predicting no change", "least_change_taken_as_resolved": "57%"}, "Tauc gap": {"bar": "missed, with an error in a change of 23%, against a bar of 9% and 39% for predicting no change", "least_change_taken_as_resolved": "26%"}, "mean bond length": {"bar": "missed, with an error in a change of 2.7% among films, against a bar of 2% and 22% for predicting no change", "least_change_taken_as_resolved": "4%"}, "mean coordination number": {"bar": "missed, with an error in a change of 13% (15% among films), against a bar of 10% and 69% for predicting no change", "least_change_taken_as_resolved": "17%"}}}, "caution": "Some of these results are doubtful; see the notes after them.", "atoms_in_the_cell": {"Al": 15, "B": 14, "N": 19, "O": 39, "Si": 12}, "density_g_per_cm3": 2.561, "youngs_modulus_gpa": 112.0, "mean_coordination": 3.659, "mean_bond_length_angstrom": 1.658, "formation_energy_ev_per_atom": -2.233, "static_dielectric_constant": 6.09, "refractive_index": 1.698, "tauc_gap_ev": 5.755, "bulk_modulus_gpa": 80.168, "shear_modulus_gpa": 44.194, "electronic_dielectric_constant": 2.829, "hse06_gap_between_levels_at_gamma_ev": 5.194, "failures": [], "structure_from_the_learned_potential": {"cubic_cell_side_angstrom": 10.508, "positions_angstrom": {"Al": [[2.465, 5.182, 8.569], [2.4, 9.232, 8.135], [2.634, 9.007, 3.721], [0.813, 0.792, 9.101], [7.663, 7.751, 8.64], [9.732, 5.412, 9.257], [9.675, 2.351, 6.515], [5.006, 3.364, 9.067], [8.594, 10.285, 2.325], [6.884, 1.213, 7.459], [5.083, 9.995, 6.08], [10.498, 5.308, 1.81], [2.848, 3.92, 4.985], [5.943, 3.628, 3.631], [5.394, 6.082, 7.45]], "B": [[2.358, 1.588, 1.115], [0.746, 9.527, 4.847], [2.449, 9.752, 0.522], [5.497, 9.145, 8.097], [4.552, 9.478, 10.258], [4.977, 2.19, 1.304], [8.553, 4.153, 5.125], [9.952, 9.058, 8.339], [2.044, 3.779, 2.226], [7.506, 0.594, 10.259], [4.088, 9.705, 2.015], [3.849, 6.486, 0.22], [7.481, 4.83, 8.799], [10.277, 7.866, 2.969]], "N": [[6.104, 4.77, 8.53], [8.913, 8.568, 7.622], [8.54, 3.977, 9.331], [1.994, 10.188, 5.003], [5.377, 1.017, 5.221], [3.403, 7.498, 4.708], [6.014, 7.429, 3.282], [2.958, 2.34, 5.948], [1.838, 5.335, 5.687], [7.163, 10.187, 3.49], [5.667, 2.072, 2.618], [1.487, 2.487, 1.722], [2.712, 9.354, 1.882], [7.664, 1.303, 9.145], [9.613, 4.169, 5.945], [0.482, 9.508, 8.981], [0.65, 5.27, 8.167], [3.181, 9.266, 9.895], [9.304, 8.53, 2.131]], "O": [[5.339, 2.224, 7.539], [10.089, 6.755, 6.018], [4.457, 10.061, 3.302], [6.385, 10.03, 7.3], [3.605, 6.143, 7.397], [10.158, 9.516, 5.624], [9.695, 1.092, 2.536], [5.636, 6.136, 5.721], [8.185, 6.076, 8.526], [5.605, 4.894, 2.53], [6.003, 7.718, 8.04], [10.177, 1.981, 8.241], [5.007, 9.683, 1.043], [1.987, 0.516, 7.666], [9.851, 6.277, 0.37], [4.85, 3.69, 5.103], [2.858, 3.778, 3.286], [9.947, 1.869, 0.075], [4.918, 6.733, 0.862], [8.056, 1.865, 6.439], [7.626, 0.104, 0.881], [3.335, 3.751, 8.907], [4.179, 9.288, 7.41], [5.764, 8.663, 5.239], [7.555, 4.01, 4.37], [0.452, 1.673, 5.674], [3.704, 1.582, 1.185], [7.53, 6.398, 1.364], [9.675, 3.774, 1.967], [5.454, 2.751, 0.173], [1.884, 7.954, 6.995], [0.754, 8.597, 3.752], [8.137, 8.263, 10.199], [5.595, 9.587, 9.411], [1.651, 4.912, 1.598], [10.375, 6.535, 3.016], [1.759, 0.534, 0.28], [8.189, 7.988, 4.906], [2.87, 6.266, 9.994]], "Si": [[4.629, 2.315, 6.004], [0.3, 5.354, 6.472], [6.08, 6.308, 2.04], [5.055, 7.211, 4.699], [6.978, 8.637, 4.065], [9.339, 8.16, 6.025], [2.64, 6.815, 6.128], [8.985, 2.395, 9.351], [1.872, 1.059, 6.047], [10.279, 2.309, 1.678], [8.712, 7.446, 0.923], [5.746, 0.672, 3.574]]}}, "structure_relaxed_by_dft": {"cubic_cell_side_angstrom": 10.496, "positions_angstrom": {"Al": [[2.458, 5.17, 8.552], [2.4, 9.217, 8.132], [2.651, 9.013, 3.728], [0.804, 0.779, 9.098], [7.658, 7.736, 8.632], [9.72, 5.399, 9.246], [9.664, 2.352, 6.518], [4.995, 3.345, 9.055], [8.583, 10.281, 2.32], [6.881, 1.212, 7.442], [5.08, 9.976, 6.077], [10.494, 5.313, 1.802], [2.853, 3.917, 4.979], [5.933, 3.627, 3.616], [5.387, 6.071, 7.446]], "B": [[2.357, 1.579, 1.112], [0.749, 9.532, 4.836], [2.443, 9.728, 0.514], [5.503, 9.139, 8.091], [4.562, 9.477, 10.25], [4.979, 2.176, 1.301], [8.532, 4.147, 5.121], [9.939, 9.04, 8.342], [2.045, 3.775, 2.212], [7.456, 0.56, 10.231], [4.078, 9.691, 2.016], [3.833, 6.5, 0.206], [7.465, 4.815, 8.8], [10.274, 7.868, 2.962]], "N": [[6.089, 4.759, 8.528], [8.897, 8.568, 7.61], [8.525, 3.963, 9.332], [1.995, 10.191, 5.001], [5.368, 1.015, 5.219], [3.4, 7.499, 4.707], [6.007, 7.416, 3.271], [2.957, 2.347, 5.959], [1.833, 5.325, 5.672], [7.158, 10.174, 3.49], [5.667, 2.063, 2.615], [1.482, 2.48, 1.713], [2.702, 9.355, 1.881], [7.652, 1.282, 9.125], [9.595, 4.164, 5.944], [0.481, 9.481, 8.997], [0.65, 5.256, 8.154], [3.195, 9.251, 9.886], [9.296, 8.531, 2.124]], "O": [[5.334, 2.216, 7.536], [10.084, 6.752, 6.014], [4.445, 10.037, 3.311], [6.389, 10.016, 7.283], [3.6, 6.125, 7.384], [10.149, 9.513, 5.614], [9.69, 1.091, 2.555], [5.637, 6.129, 5.719], [8.179, 6.066, 8.519], [5.59, 4.888, 2.511], [5.989, 7.706, 8.049], [10.16, 1.97, 8.243], [5.009, 9.682, 1.051], [1.977, 0.51, 7.667], [9.844, 6.279, 0.365], [4.844, 3.686, 5.087], [2.852, 3.778, 3.28], [9.926, 1.859, 0.093], [4.902, 6.737, 0.854], [8.042, 1.876, 6.415], [7.614, 0.13, 0.888], [3.327, 3.742, 8.906], [4.174, 9.282, 7.405], [5.762, 8.648, 5.23], [7.539, 4.009, 4.356], [0.453, 1.683, 5.671], [3.701, 1.578, 1.196], [7.518, 6.391, 1.345], [9.673, 3.78, 1.98], [5.456, 2.724, 0.159], [1.887, 7.945, 6.993], [0.765, 8.599, 3.738], [8.124, 8.268, 10.185], [5.609, 9.609, 9.402], [1.658, 4.911, 1.572], [10.357, 6.532, 3.01], [1.763, 0.534, 0.262], [8.19, 7.971, 4.894], [2.859, 6.27, 9.964]], "Si": [[4.625, 2.314, 6.0], [0.301, 5.345, 6.461], [6.068, 6.304, 2.02], [5.05, 7.199, 4.692], [6.979, 8.62, 4.055], [9.332, 8.158, 6.021], [2.634, 6.804, 6.117], [8.961, 2.377, 9.358], [1.872, 1.067, 6.051], [10.265, 2.307, 1.688], [8.704, 7.445, 0.918], [5.737, 0.665, 3.571]]}}, "notes_on_the_results": {"known_limit": "Over the 6 cells of amorphous B₃₇Al₃₆Si₂₇ oxynitride with 32% N, 15 of the 92 B atoms have only two neighbours. The learned potential's fast quench often leaves such atoms, so boron's coordination here, and the properties that depend on it, needn't be a real glass's."}, "run_times": ["melt and quench on the learned potential PET-MAD-S 1.6 (with VASP's single points, to correct its pressure), 6 runs (99 to 101 atoms): 6,448 to 6,896 s each on 4 vCPUs (AMD EPYC).", "r²SCAN+rVV10 relaxation in VASP, 6 runs (99 to 101 atoms): 236 to 427 s each on 16 vCPUs (AMD EPYC).", "r²SCAN response to a field in VASP, 4 runs (99 to 101 atoms): 611 to 1,380 s each on 16 vCPUs (AMD EPYC).", "r²SCAN+rVV10 force constants in VASP, 4 runs (99 to 101 atoms): 373 to 748 s each on 16 vCPUs (AMD EPYC, Intel Xeon).", "r²SCAN+rVV10 elastic constants in VASP, 6 runs (99 to 101 atoms): 527 to 898 s each on 16 vCPUs (AMD EPYC, Intel Xeon).", "HSE06 levels in VASP, 4 runs (99 to 101 atoms): 82 to 128 s each on 16 vCPUs (AMD EPYC, Intel Xeon).", "r²SCAN optical spectrum in VASP, 4 runs (99 to 101 atoms): 335 to 676 s each on 16 vCPUs (AMD EPYC, Intel Xeon)."]}